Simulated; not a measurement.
{"formula": "C12H12GdNaO12", "space_group": "C222_1", "property": "magnetic ordering temperature, exchange couplings and magnons", "method": {"name": "r²SCAN+rVV10 fit to collinear orders' energies, with a classical Monte Carlo", "program": "The DFT code and UppASD 6.0.2", "known_error": "Our tests had too few crystals with such spins to give its error."}, "notes": ["These values belong to the calculated collinear order, which may well not be the real one, and another order would have others.", "The couplings are from the energies of collinear orders, with the relaxed crystal held. 12 runs were made, in cells of up to 152 atoms. The k-meshes have 9 to 15 points.", "The model leaves out anisotropy, which can hold a collinear order against a small gain.", "The Curie–Weiss temperature is much rougher than an ordering temperature, and can have the wrong sign where couplings compete.", "A coupling's neighbours are the number of such pairs that an atom of its first site has, on average.", "With the same couplings, quantum spins S would have mean-field and Curie–Weiss temperatures (S + 1)/S times as large as these classical ones.", "The model leaves out the spins' dipolar energy, which matters where they order at a few kelvin.", "The remaining notes are on the crystal's structure and ground state.", "The gap in r²SCAN+rVV10 is typically 20 to 30% too narrow, by our tests.", "r²SCAN+rVV10 can choose the wrong magnetic order, or give one to a crystal that really has none."], "caution": "Some of these results are doubtful; see the notes after them.", "values": {"curie_temperature_K": null, "mean_field_temperature_K": null, "curie_weiss_temperature_K": -0.37, "model_keeps_the_order": false, "magnon_bandwidth_meV": null, "mean_spins_with_what_they_induce_μB": {"Gd": 7.0}, "chief_couplings": [{"pair": "Gd–Gd", "distance_Å": 6.06, "neighbours": 4, "J_meV": -0.02}, {"pair": "Gd–Gd", "distance_Å": 6.81, "neighbours": 2, "J_meV": 0.0}, {"pair": "Gd–Gd", "distance_Å": 7.45, "neighbours": 2, "J_meV": 0.0}, {"pair": "Gd–Gd", "distance_Å": 12.42, "neighbours": 2, "J_meV": 0.0}]}, "structure": {"cell": {"a": 6.807, "b": 30.394, "c": 7.455}, "sites": [["Na", "4b", 0, 0.1405, 0.25], ["Gd", "4b", 0, 0.6949, 0.25], ["H", "8c", 0.1192, 0.104, 0.5963], ["H", "8c", 0.1121, 0.3488, 0.3784], ["H", "8c", 0.1083, 0.0992, 0.9116], ["H", "8c", 0.2225, 0.2899, 0.2281], ["H", "8c", 0.1858, 0.0502, 0.2387], ["H", "8c", 0.1858, 0.0316, 0.7648], ["C", "4b", 0, 0.4144, 0.25], ["C", "4b", 0, 0.4634, 0.25], ["C", "4b", 0, 0.5548, 0.25], ["C", "4b", 0, 0.6036, 0.25], ["C", "8c", 0.0915, 0.2857, 0.3114], ["C", "8c", 0.106, 0.2425, 0.4129], ["C", "8c", 0.1773, 0.4865, 0.2581], ["C", "8c", 0.1778, 0.468, 0.7434], ["O", "8c", 0.0093, 0.1009, 0.5149], ["O", "8c", 0.0403, 0.2416, 0.5693], ["O", "8c", 0.0789, 0.3202, 0.4394], ["O", "8c", 0.1596, 0.3942, 0.2816], ["O", "8c", 0.1616, 0.3755, 0.7506], ["O", "8c", 0.1795, 0.2098, 0.3331]], "relaxed_in": "r²SCAN+rVV10", "starting_structure": "a measured one from the Crystallography Open Database"}, "ground_state": {"method": "r²SCAN+rVV10", "program": "dft", "energy_above_hull_meV_per_atom": 136, "magnetic_order": "ferromagnetic", "kind_of_order_is_decided_in_this_method": false}, "notes_on_the_results": {"notes": ["They are fitted to E = −Σ J e·e over pairs of unit vectors, so a positive J favours parallel spins. There are 4 couplings, out to 12.4 Å, which take in those of longer bonds. The fit misses the energies by 0.00 meV per spin, where those energies span 0.10 meV per spin. One of the orders lies 0.10 meV per spin below the calculated order.", "All of one atom's couplings add up to: Gd −0.10 meV.", "Cooled in UppASD, the model ends in a spiral or canted state, 0.10 meV per spin below this order. In that state the Gd–Gd pairs at 6.06 Å that are parallel in this order have a mean cosine of −1.00, and the Gd–Gd pairs at 12.42 Å that are parallel in this order have a mean cosine of −0.39.", "In a classical Monte Carlo (UppASD) the cooled state orders at 0.15 K, against 0.36 K in mean field. Since that state isn't the collinear order that was calculated, neither of its temperatures is given as a value. In one direction its order has next to no stiffness, since its layers or chains are hardly coupled or since couplings cancel, and a lone layer or chain of such spins never quite orders. So the Monte Carlo's figure is only an estimate: the temperature at which the order spreads across the finite sample that was simulated, or across one of its layers. Whether and where the real crystal orders would depend on its anisotropy and on quantum fluctuations, which are left out.", "The remaining notes are on the crystal's structure and ground state.", "The magnetic order is undecided, since the lowest states are too close to rank with confidence."]}, "run_times": {"this_property": ["r²SCAN+rVV10 single point, 12 runs (spin-polarised): from 29 s (76 atoms, 15 k-points) to 90 s (152 atoms, 12 k-points) on 16 vCPUs (AMD EPYC), summing to 11 min.", "UppASD, classical Heisenberg Monte Carlo temperature scan with the model's ground state (2 spins and 10 couplings per cell, supercells of some thousands of spins): 71 s on 16 vCPUs (AMD EPYC).", "Together these used 3.2 vCPU-hours."]}}